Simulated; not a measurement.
{"title": "Diffusion of Cu through OsAl, by Al vacancies", "series": ["Cu in intermetallic compounds, on a host atom's site", "Guests in OsAl, on the Al site"], "method": "Plane-wave PAW DFT in our DFT code, in a neutral periodic cell of the ideal crystal, of fixed size, at 0 K, with no zero-point energy or spin–orbit coupling. The learned potentials PET-MAD-S 1.6 and PET-OMat-S 1.0 proposed starting structures, and give none of the values. r²SCAN relaxed them with quicker settings: a 2×2×2 k-mesh, a smearing of 0.2 eV, coarser grids, larger cores for a host's late metals, and plane waves that fade out around 390 eV. r²SCAN's energies are single points at those structures, on a 5×5×5 mesh (interpolated from a coarser one) with that cutoff at 570 eV and a search for lower electronic and magnetic states, and are extrapolated from a smearing of 0.1 eV to none. PBEsol, RPBE and optB86b-vdW gave single points on the coarse mesh, with spin only where r²SCAN has moments and with those structures stretched to each one's own lattice, and take r²SCAN's correction for the mesh. As a second code, VASP repeated r²SCAN's single points on the coarse mesh, at 600 eV and with its own PAW datasets, and takes the same correction. It's left out where its run seems to have lost the guest's moment, or didn't converge.", "search": "As the barrier was high, each potential led a search of its own. In the one that is kept, the potential found 12 forms and tried 60 paths between them. Over both, r²SCAN made 38 relaxations, screened the saddles that could matter by single points, and made 13 climbing-image elastic bands, from bent starts. No saddle's vibrations were calculated. The search allows one vacancy, within 5.4 Å of the guest, and at most one host atom on a wrong site, so it leaves out clusters of vacancies. This is diffusion through the perfect lattice, while in a real film grain boundaries are often much faster.", "definitions": "The migration barrier is the highest saddle of the lowest path found on which the guest can travel without end, over the defect's lowest form. The pair has to travel as a whole, so the vacancy must also get round the guest, or leave it and come back. A binding energy is positive where the two attract. The activation energies are the highest saddle over the lone guest on its site, with and without the cost of making the vacancy, and hold at low temperature while few guests are paired. But where a vacancy costs less than the binding energy, most guests on these sites are paired in equilibrium, so the one with equilibrium vacancies counts from the pair, and equals the migration barrier. Clusters aren't allowed for. A guest that prefers another sort of site has to pay that difference too. A removed host atom goes to a reservoir at either of two limits. Each is where the host meets that pure element (hexagonal close-packed Os; face-centred cubic Al) or, if that comes first, where the other element's vacancies cost nothing. Each method has its own limits, which are named as in r²SCAN. These are outer bounds, which ignore antisites, the host's other compounds and any that the guest would form. A relaxation volume is by how much the defect would swell a free crystal, and directions are on the conventional cell's three axes.", "known_errors": "Against measurements, the main method's activation energies with equilibrium vacancies, taken at a pure element's chemical potential or midway between the two and not at these records' narrower limits, were 51% off on average (2.25 eV, and at worst 101% too high, for Mo in MoSi₂) for 10 cases in TiC, ZrC, NbC, NiAl, MoSi₂, TiSi₂, CoSi₂ and TiN, and 9 were too high. That misses our mark for the values. The other functionals erred alike. The cell's size and the search's limits explain a part. The rest, which wasn't tested, is probably that real samples are off stoichiometry, and diffuse by clusters of defects or along boundaries. So diffusion in a real film may be many decades faster. The barrier wasn't checked apart from the other terms. In tests, a final mesh 1.6 times as dense moved 9 barriers by 0.01 eV on average (0.4% of their size, and 0.03 eV at most), and 21 vacancies' formation energies by 0.03 eV on average (1.4% of their size, and 0.13 eV at most). Cells of twice the size moved 14 barriers by 0.09 eV on average (3.0% of their size, and 0.39 eV at most), and 12 vacancies' formation energies by 0.07 eV on average (2.3% of their size, and 0.29 eV at most). VASP in our DFT code's place moved 7 barriers by 0.01 eV on average (0.3% of their size, and 0.02 eV at most), and 4 vacancies' formation energies by 0.01 eV on average (0.3% of their size, and 0.02 eV at most). The search can miss a lower path or form. Of 53 routes that a test searched again, twice as hard and with other potentials, 4 ended with a saddle or a resting form over 0.1 eV lower, and 2 with one that much higher, by up to 23% of the barrier. Binding energies are less sure in proportion. The denser mesh moved 7 of them by 0.03 eV on average (9% of their size, and 0.06 eV at most), and the larger cells moved 10 by 0.04 eV (10%, and 0.14 eV at most).", "doubts": ["Some of these results are doubtful; see the notes after them."], "host": {"name": "OsAl", "structure": "CsCl type", "space_group": "Pm-3m (221)", "r²SCAN lattice constants, Å": [2.998, 2.998, 2.998], "r²SCAN bulk modulus, GPa": 253, "supercell": "108 sites, at least 12.72 Å from their images", "formation energy, eV per atom": {"r²SCAN": -0.44, "PBEsol": -0.35, "RPBE": -0.36, "optB86b-vdW": -0.37, "r²SCAN in VASP": -0.45}, "r²SCAN mean Bader charges, e": {"Os": -2.29, "Al": 2.29}, "r²SCAN chemical potentials, in eV from the pure elements'": {"Os-rich": {"Os": 0.0, "Al": -0.89}, "Al-rich": {"Os": -0.89, "Al": 0.0}}}, "values": {"migration barrier, eV": {"r²SCAN": 3.44, "PBEsol": 3.3, "RPBE": 3.06, "optB86b-vdW": 3.12, "r²SCAN in VASP": 3.42}, "vacancy's formation energy, eV": {"against pure Al": {"r²SCAN": 3.09, "PBEsol": 3.01, "RPBE": 2.78, "optB86b-vdW": 2.98, "r²SCAN in VASP": 3.13}, "Os-rich": {"r²SCAN": 2.2, "PBEsol": 2.31, "RPBE": 2.06, "optB86b-vdW": 2.25, "r²SCAN in VASP": 2.22}, "Al-rich": {"r²SCAN": 3.09, "PBEsol": 3.01, "RPBE": 2.78, "optB86b-vdW": 2.98, "r²SCAN in VASP": 3.13}}, "activation energy with equilibrium vacancies, eV": {"Os-rich": {"r²SCAN": 5.44, "PBEsol": 5.4, "RPBE": 4.89, "optB86b-vdW": 5.15, "r²SCAN in VASP": 5.44}, "Al-rich": {"r²SCAN": 6.32, "PBEsol": 6.11, "RPBE": 5.61, "optB86b-vdW": 5.88, "r²SCAN in VASP": 6.35}}, "the lone vacancy": "It rebuilds itself, which gains 1.41 eV in r²SCAN with the quicker settings. Empty or shared site: Os. An atom of Os stands on a site of Al.", "binding energy of the lowest pair, eV": {"r²SCAN": 0.2, "PBEsol": 0.21, "RPBE": 0.22, "optB86b-vdW": 0.22, "r²SCAN in VASP": 0.21}, "activation energy at a fixed concentration of vacancies, eV": {"r²SCAN": 3.24, "PBEsol": 3.09, "RPBE": 2.83, "optB86b-vdW": 2.9, "r²SCAN in VASP": 3.22}, "the path's highest hop that moves the guest": {"in which": "the guest moves 2.4 Å", "its top over the lowest pair, eV": {"r²SCAN": 1.33, "PBEsol": 1.3, "RPBE": 1.15, "optB86b-vdW": 1.21, "r²SCAN in VASP": 1.32}}, "directions": "That barrier is for travel in all three dimensions.", "agreement": "r²SCAN, PBEsol, RPBE and optB86b-vdW put the migration barrier from 3.06 to 3.44 eV, a spread of 11% of r²SCAN's value."}, "rates": {"about": "Each is log₁₀ of a rate in s⁻¹, as ν exp(−E/kT) with that functional's energy. ν is 7 THz, the frequency in a sine-shaped well of the limiting hop's r²SCAN height, length and mass. That leaves out the entropy and the number of equivalent hops, which can add two or more decades, and an error of 0.1 eV is 0.75 decades at 400 °C.", "one pair's passages over the highest saddle": {"100 °C": {"r²SCAN": -33.6, "PBEsol": -31.7, "RPBE": -28.4, "optB86b-vdW": -29.3}, "400 °C": {"r²SCAN": -12.9, "PBEsol": -11.9, "RPBE": -10.0, "optB86b-vdW": -10.5}, "800 °C": {"r²SCAN": -3.3, "PBEsol": -2.6, "RPBE": -1.5, "optB86b-vdW": -1.8}}}, "the lowest form, in r²SCAN": {"form": "The guest is on a site of Al, 0.19 Å from its centre. Empty or shared site: Os (2.4 Å from the guest). An atom of Os (2.7 Å from the guest) stands on a site of Al.", "guest's nearest atoms' distances, Å": {"Os": [2.54, 2.54, 2.58, 2.59, 2.6, 2.6, 2.66, 2.71], "Al": [2.88, 2.9, 3.13, 3.14, 3.15]}, "guest's Bader charge, e": 0.15, "guest's Bader volume, Å³": 10.9, "guest's moment, μB": 0.0, "relaxation volume, Å³": -3.0, "atoms around the guest (x y z from it, Å)": "Os 1.40 -1.37 1.62; Os -1.62 -1.38 -1.40; Os 1.38 1.68 -1.38; Os -1.58 -1.33 1.57; Os -1.55 1.57 -1.38; Os 1.38 1.57 1.55; Os 0.06 -2.66 -0.05; Os -1.57 1.56 1.57; Al -0.06 0.12 -2.88; Al 2.90 0.13 0.06; Al -0.10 0.14 3.13; Al -3.13 0.14 0.09; Al -0.12 3.15 0.12"}, "the highest saddle, in r²SCAN": {"on a hop in which": "an atom of Al moves 3.05 Å", "that atom's nearest atoms' distances, Å": {"Cu": [2.31], "Os": [2.36, 2.37, 2.43, 2.99]}, "guest's nearest atoms' distances, Å": {"Al": [2.31, 2.41, 2.46, 2.53, 2.59, 2.69], "Os": [2.6, 2.67, 2.8, 2.93, 2.99]}, "guest's Bader charge, e": -0.93, "guest's Bader volume, Å³": 15.0, "guest's moment, μB": 0.01, "relaxation volume, Å³": 0.8, "atoms around the guest (x y z from it, Å)": "Al -1.54 1.72 0.04; Al 1.39 -1.21 -1.55; Al 1.37 -1.22 1.63; Al -1.70 -1.19 -1.44; Al -1.70 -1.21 1.54; Os 1.10 1.87 1.44; Os -0.16 -2.66 0.04; Al 1.34 1.84 -1.44; Os 2.77 0.36 0.07; Os -0.25 0.41 -2.89; Os -0.23 0.41 2.96; Os -3.36 0.22 0.05"}, "path": {"about": "Energies here are r²SCAN's with the quicker settings, over form A, which is the lowest with the final ones. These hops can be repeated without end, and each round advances the guest by 3.0 Å along [0 0 1] on average.", "forms": {"A": {"energy, eV": 0.0, "form": "The guest is on a site of Al, 0.19 Å from its centre. Empty or shared site: Os (2.4 Å from the guest). An atom of Os (2.7 Å from the guest) stands on a site of Al."}, "B": {"energy, eV": 1.58, "form": "The guest is on a site of Al, 0.01 Å from its centre. Empty site: Al (3.0 Å from the guest)."}, "C": {"energy, eV": 0.86, "form": "The guest is on a site of Os, 0.11 Å from its centre. Empty or shared site: Al (2.6 Å from the guest). An atom of Os (2.6 Å from the guest) stands on a site of Al."}, "D": {"energy, eV": 1.07, "form": "The guest is on a site of Os, 0.23 Å from its centre. Empty or shared site: Al (2.4 Å from the guest). An atom of Os (2.6 Å from the guest) stands on a site of Al."}, "E": {"energy, eV": 1.09, "form": "The guest is on a site of Os, 0.3 Å from its centre. Empty or shared sites: Al (2.8 Å from the guest), Al (2.8 Å from the guest), Os (3.3 Å from the guest). An atom of Os lies off the sites, 2.51 Å from the guest. An atom of Os lies off the sites, 2.51 Å from the guest."}}, "hops": [{"from": "A", "to": "B", "in which": "an atom of Os moves 2.14 Å", "top, eV": 2.26}, {"from": "B", "to": "A", "in which": "an atom of Os moves 2.14 Å", "top, eV": 2.26}, {"from": "A", "to": "C", "in which": "the guest moves 2.4 Å", "top, eV": 1.32}, {"from": "C", "to": "D", "in which": "an atom of Al moves 3.05 Å", "top, eV": 3.45}, {"from": "D", "to": "E", "in which": "an atom of Os moves 1.7 Å", "top, eV": 1.77}, {"from": "E", "to": "D", "in which": "an atom of Os moves 1.7 Å", "top, eV": 1.77}, {"from": "D", "to": "C", "in which": "an atom of Al moves 3.05 Å", "top, eV": 3.45}, {"from": "C", "to": "A", "in which": "the guest moves 2.4 Å", "top, eV": 1.32}]}, "notes_on_the_results": {"doubts": ["A host atom's hop limits the path, and atoms can take wrong sites well under its top. Cycles with two host atoms on wrong sites weren't tried, so the barrier is an upper bound."]}, "run_times": ["r²SCAN relaxation of the perfect supercell, in our DFT code (108 atoms): 31 s on 16 vCPUs (AMD EPYC).", "r²SCAN single points at the full cutoff, on the fine mesh with a search for lower electronic states, and on the coarse mesh, in our DFT code, 7 runs (107 to 108 atoms): 37 to 79 s each on one H100.", "single points in PBEsol, RPBE, optB86b-vdW, in our DFT code, 4 runs (107 to 108 atoms): 12 to 42 s each on one H100.", "relaxations of a reference crystal or molecule in each functional, in our DFT code, 8 runs (1 to 2 atoms): 6 to 20 s each on 8 vCPUs (AMD EPYC).", "a search for forms and paths with the learned potential PET-MAD-S 1.6, which only proposes structures (107 atoms): 615 s on 8 vCPUs (Intel Xeon).", "a stretch of the search for the lowest path, which is many r²SCAN relaxations and elastic bands, in our DFT code, 2 runs (107 atoms): 126 to 150 s each on one H100.", "a search for forms and paths with the learned potential PET-OMat-S 1.0, which only proposes structures (107 atoms): 1,261 s on 8 vCPUs (AMD EPYC).", "a search for single sites' forms with the learned potential PET-MAD-S 1.6, which only proposes structures, 2 runs (107 to 108 atoms): 96 to 162 s each on 4 vCPUs (AMD EPYC, Intel Xeon).", "r²SCAN relaxations of one site, in our DFT code, 2 runs (107 to 108 atoms): 35 to 82 s each on 8 vCPUs (AMD EPYC)."]}